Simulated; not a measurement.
{"formula": "TiCo2", "space_group": "Fd-3m", "property": "magnetic ground state among collinear orders", "method": {"name": "r²SCAN", "program": "dft", "known_error": "On metals of V to Ni other than oxides and halides in our tests, it told rightly whether a magnet has a net moment or is an antiferromagnet in 82 of 96, made strong magnets' net moments 14% too large on average, and gave moments to 13 of 22 that have no magnetic order."}, "notes": ["The moments are spins alone, and a site's is that within a sphere whose radius is about 0.4 of its atom's shortest bond.", "Moments that are too large can reverse the polarisation's sign, as they do in iron.", "r²SCAN puts the magnetic metals Cr, Fe and Co too low in energy beside many of their compounds, so one that has been made can seem unstable, most of all where that element is among its competing phases.", "In our tests r²SCAN made most magnetic metals' net moments too large, a few by over half. A weak moment can be several times too large, and even a large one may not be real."], "caution": "Some of these results are doubtful; see the notes after them.", "values": {"magnetic_order": "ferrimagnetic", "kind_of_order_is_decided_in_this_method": true, "net_moment_μB_per_formula_unit": 2.06, "magnetisation_T": 0.64, "site_moments_μB": {"Ti": -0.65, "Co": 1.54}, "spin_polarisation_at_fermi_level_percent": -18, "list_of_orders": [{"order": "the ground state's order (spins opposed in none of the Co–Co pairs at 2.36 Å, all of the Co–Ti pairs at 2.77 Å and none of the Co–Co pairs at 4.10 Å)", "energy_meV_per_magnetic_atom": 0}, {"order": "spins opposed in 1/4 of the Co–Co pairs at 2.36 Å and half at 4.10 Å (0.1 μB on Ti)", "energy_meV_per_magnetic_atom": 84}, {"order": "spins opposed in 1/4 of the Co–Co pairs at 2.36 Å, 3/4 of the Co–Ti pairs at 2.77 Å and half of the Co–Co pairs at 4.10 Å (0.2 μB on only half of the Ti)", "energy_meV_per_magnetic_atom": 84}]}, "structure": {"origin_choice": 2, "cell": {"a": 6.687}, "sites": [["Ti", "8a", 0.125, 0.125, 0.125], ["Co", "16d", 0.5, 0.5, 0.5]], "relaxed_in": "r²SCAN", "starting_structure": "a measured one from the Crystallography Open Database"}, "ground_state": {"method": "r²SCAN", "program": "dft", "energy_above_hull_meV_per_atom": 48}, "notes_on_the_results": {"notes": ["By their coarse meshes of k-points, the list's energies can be several meV off.", "The polarisation is averaged over about 0.1 eV, and is negative since it favours the minority spin.", "This is the lowest state found from 14 collinear starts. The list's distances and energies, per Co, are from rougher runs with fewer k-points, on the structure relaxed from parallel spins. Some spins of a parallel start turned over by themselves, so there is no relaxed parallel state to compare with. The list leaves out further states, from +114 up."]}}